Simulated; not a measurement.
{"formula": "C14H10Li2O6", "space_group": "P2_1/c", "property": "Bader charges", "method": {"name": "r²SCAN+rVV10, with Bader's analysis of the density", "program": "our DFT code", "known_error": "In our tests on over 100 crystals, our DFT code's and VASP's mean charges of an element differed by 0.01 e in the median, and by about 0.3 e at most, in perchlorates, where our DFT code's match a calculation with all the electrons."}, "notes": ["Sites are numbered by element in the order of the structure's list, and are given only where an element's atoms differ by 0.05 e or more.", "A Bader charge is not an oxidation state: in a salt it's usually smaller, and in an alloy it also counts how the atoms share the space.", "Our own script averages the atoms' charges, and gives any maximum of the density on a bond between two like atoms of a non-metal or metalloid to those atoms.", "The remaining notes are on the crystal's structure and ground state.", "The gap in r²SCAN+rVV10 is typically 20 to 30% too narrow, by our tests."], "structure": {"cell": {"a": 8.031, "b": 5.059, "c": 14.655, "beta": 95.41}, "sites": [["Li", "4e", 0.007, 0.0421, 0.091], ["H", "4e", 0.0126, 0.1022, 0.3369], ["H", "4e", 0.0761, 0.7283, 0.7433], ["H", "4e", 0.2297, 0.0767, 0.5972], ["H", "4e", 0.2855, 0.1697, 0.288], ["H", "4e", 0.4071, 0.7208, 0.1974], ["C", "4e", 0.2838, 0.6663, 0.8779], ["C", "4e", 0.3206, 0.0295, 0.9959], ["C", "4e", 0.3635, 0.1069, 0.6053], ["C", "4e", 0.3644, 0.0362, 0.331], ["C", "4e", 0.3886, 0.6625, 0.4372], ["C", "4e", 0.4351, 0.1953, 0.0567], ["C", "4e", 0.4647, 0.5639, 0.161], ["O", "4e", 0.0537, 0.7365, 0.6767], ["O", "4e", 0.1226, 0.6878, 0.8645], ["O", "4e", 0.1663, 0.0596, 0.9991]], "relaxed_in": "r²SCAN+rVV10", "starting_structure": "a measured one from the Crystallography Open Database"}, "values": {"mean_charges_e": {"Li": 0.9, "H": 0.29, "C": 0.21, "O": -1.29}, "charges_of_unlike_sites_e": {"H1": 0.63, "H2": 0.62, "H3": 0.08, "H4": 0.06, "H5": 0.08, "C1": 0.79, "C2": 0.91, "C3": -0.02, "C4": -0.06, "C5": -0.03, "C6": -0.04, "C7": -0.03}, "mean_basin_volumes_Å3": {"Li": 3.0, "H": 4.6, "C": 9.6, "O": 17.8}}, "ground_state": {"method": "r²SCAN+rVV10", "program": "our DFT code", "energy_above_hull_meV_per_atom": 166, "magnetic_order": "none"}, "run_times": {"this_property": ["Our DFT code, r²SCAN+rVV10 single point with Bader charges (64 atoms, 72 k-points): 30 s on 16 vCPUs (AMD EPYC)."]}}